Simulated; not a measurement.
{"formula": "BaHg", "space_group": "Pm-3m", "property": "Bader charges", "method": {"name": "r²SCAN, with Bader's analysis of the density", "program": "our DFT code", "known_error": "In our tests on over 100 crystals, our DFT code's and VASP's mean charges of an element differed by 0.01 e in the median, and by about 0.3 e at most, in perchlorates, where our DFT code's match a calculation with all the electrons."}, "notes": ["A Bader charge is not an oxidation state: in a salt it's usually smaller, and in an alloy it also counts how the atoms share the space.", "Our own script averages the atoms' charges, and gives any maximum of the density on a bond between two like atoms of a non-metal or metalloid to those atoms.", "Electrons between the atoms, as in an electride, count as an atom's unless the density has a maximum there.", "The values leave out spin–orbit coupling."], "structure": {"cell": {"a": 4.165}, "sites": [["Ba", "1a", 0, 0, 0], ["Hg", "1b", 0.5, 0.5, 0.5]], "relaxed_in": "r²SCAN", "starting_structure": "a calculated one from the Materials Project"}, "values": {"mean_charges_e": {"Ba": 1.14, "Hg": -1.14}, "mean_basin_volumes_Å3": {"Ba": 30.6, "Hg": 41.7}}, "ground_state": {"method": "r²SCAN", "program": "our DFT code", "energy_above_hull_meV_per_atom": 0, "magnetic_order": "none"}, "run_times": {"this_property": ["Our DFT code, r²SCAN single point with Bader charges (2 atoms, 2,916 k-points): 4 s on 4 vCPUs (AMD EPYC)."]}}